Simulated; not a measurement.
{"formula": "Cs3Na2Cl5", "space_group": "Immm", "property": "band gap", "method": {"name": "HSE06, without phonons or spin–orbit coupling, but for the values that name the coupling", "program": "dft"}, "values": {"band_gap_eV": 6.24, "gap_type": "direct", "valence_top_at": "Γ", "conduction_bottom_at": "Γ", "least_direct_gap_eV": 6.24, "band_gap_with_spin_orbit_eV": 6.2}, "structure": {"cell": {"a": 4.23, "b": 5.622, "c": 25.866}, "sites": [["Cs", "2a", 0, 0, 0], ["Cs", "4j", 0.5, 0, 0.3874], ["Na", "4j", 0.5, 0, 0.2152], ["Cl", "2c", 0.5, 0.5, 0], ["Cl", "4i", 0, 0, 0.2798], ["Cl", "4j", 0.5, 0, 0.1114]], "relaxed_in": "r²SCAN+rVV10", "starting_structure": "a calculated one, made by putting other elements into a structure from the Materials Project or the Crystallography Open Database and relaxing it with the learned potential PET-OMat"}, "ground_state": {"method": "r²SCAN+rVV10", "program": "dft", "energy_above_hull_meV_per_atom": 24, "band_gap_eV": 5.5, "magnetic_order": "none"}, "notes_on_the_results": {"notes": ["The gap with spin–orbit coupling is HSE06's, less the 0.04 eV that the coupling takes from the gap in r²SCAN on this structure."], "on_the_method": {"known_error": "In our tests on 19 halides to which it gave over 6 eV, HSE06 was 2 eV narrower than the measured gap on average."}}, "run_times": {"this_property": ["HSE06 single point with band energies (10 atoms, 25 k-points, bands at 6 k-points): 10 s on 16 vCPUs (Intel Xeon).", "r²SCAN single point, 2 runs (10 atoms): 12 s (40 k-points) and 13 s (144 k-points) on 4 vCPUs (Intel Xeon).", "r²SCAN single point with band energies, 2 runs (10 atoms, 40 k-points): 7 s (bands at 4 k-points) and 21 s (bands at 50 k-points) on 4 vCPUs (Intel Xeon).", "r²SCAN+SOC single point with band energies (10 atoms, 40 k-points, with a search for the band edges over many further k-points): 9 s on 16 vCPUs (AMD EPYC).", "Together these used 8.6 vCPU-minutes.", "Of these, the runs added for a study of the band edges with spin–orbit coupling (methods run: r²SCAN, r²SCAN+SOC) used 5.9 vCPU-minutes.", "A calculation may also rest on runs that weren't added for it."]}}